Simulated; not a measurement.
{"formula": "Zn4MnSe5", "space_group": "Cm", "property": "altermagnetism and spin splitting", "method": {"name": "r²SCAN", "program": "dft", "known_error": "Its classing of a given order agreed with a second analysis for all 137 antiferromagnets in our tests, so it is as sure as the calculated order and structure."}, "notes": ["These values belong to the calculated collinear order, which may well not be the real one, and another order would have others.", "The remaining notes are on the crystal's structure and ground state.", "r²SCAN can choose the wrong magnetic order, or give one to a crystal that really has none."], "caution": "The crystal's structure or ground state is in some doubt; see the notes after the results.", "structure": {"cell": {"a": 13.385, "b": 4.019, "c": 9.894, "beta": 119.38}, "sites": [["Zn", "2a", 0, 0, 0], ["Zn", "2a", 0.1997, 0, 0.796], ["Zn", "2a", 0.4029, 0, 0.6061], ["Zn", "2a", 0.6043, 0, 0.4028], ["Mn", "2a", 0.8019, 0, 0.2009], ["Se", "2a", 0.0069, 0, 0.2525], ["Se", "2a", 0.1967, 0, 0.0423], ["Se", "2a", 0.4002, 0, 0.8525], ["Se", "2a", 0.6002, 0, 0.6486], ["Se", "2a", 0.8041, 0, 0.4582]], "relaxed_in": "r²SCAN", "starting_structure": "a calculated one from the Materials Project"}, "values": {"is_altermagnet": false, "largest_spin_moment_within_a_sphere_μB": 4.26}, "ground_state": {"method": "r²SCAN", "program": "dft", "energy_above_hull_meV_per_atom": 7, "magnetic_order": "antiferromagnetic"}, "notes_on_the_results": {"notes": ["In the calculated order, spins are opposed in all of the Mn–Mn pairs at 4.02 Å. The real crystal's pattern can be another.", "It isn't an altermagnet, since a translation takes one spin's atoms to the other's, which makes the two spins' bands the same at every k-point. None of the orders that were searched is one.", "The remaining notes are on the crystal's structure and ground state.", "Without a U, the gap in r²SCAN of a compound with moments on an open d shell can be several times too narrow."]}}